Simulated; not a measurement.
{"formula": "Ca3MgAg2", "space_group": "P4/mmm", "property": "orbital make-up of the electronic states", "method": {"name": "r²SCAN, with Löwdin's projections of the states", "program": "our DFT code", "known_error": "In our tests on 61 crystals, our DFT code and VASP agreed within 0.05 eV on a centre and 1 point on a share nine times in ten, but another choice of orbitals often changes a share by 10 to 60% of itself, and typically moves a centre by 0.1 eV, or by 0.3 for an early metal's d and 0.7 for a metal's p."}, "notes": ["Our DFT code projects the states on free atoms' orbitals, made orthogonal by Löwdin's method, and our own script averages over energy, so counts and shares are approximate.", "A shell's centre is the mean energy of the middle 80% of its filled states, over all its element's atoms, and its marks are the means around their 10% and 90% points. Its count includes its share of the bonds, so a formally empty shell has one too.", "Energies are from the Fermi level, and states are counted down to −12 eV. A shell may have gaps between its marks, so its centre is a mean and needn't be a level. Weight in a distant band can pull a mark far out, and the centre too.", "Densities of states are of both spins, and are converged to about 5%, except beside narrow peaks and in dips. Those at the Fermi level are averaged over about 0.1 eV, so beside a steep edge they take in its tail.", "The empty d shell of Ca is projected on for the shares, and not for the counts.", "The d shell of Ca is wide enough to take in part of the neighbours' states, so its weight at the Fermi level can be too high."], "caution": "Some of these results are doubtful; see the notes after them.", "structure": {"cell": {"a": 3.694, "c": 11.925}, "sites": [["Ca", "1a", 0, 0, 0], ["Ca", "2g", 0, 0, 0.3079], ["Mg", "1d", 0.5, 0.5, 0.5], ["Ag", "2h", 0.5, 0.5, 0.1566]], "relaxed_in": "r²SCAN", "starting_structure": "a calculated one from the Alexandria database"}, "values": {"filled_shells": {"Ag 4d": {"electrons_per_atom": 9.9, "centre_eV": -4.97, "lower_mark_eV": -5.2, "upper_mark_eV": -4.7}}, "states_at_the_fermi_level_per_eV_per_atom": 0.8, "mean_states_per_eV_per_atom_in_ranges_from_the_fermi_level": {"−1.5 to 0 eV": 0.44, "−0.3 to 0 eV": 0.79, "0 to 0.3 eV": 0.76, "0 to 1.5 eV": 0.61}, "shares_at_the_fermi_level_percent": {"Ca 3d": 54, "Ag 4d": 1, "the rest": 45}, "states_at_the_fermi_level_per_eV_per_atom_of_its_element": {"Ca 3d": 0.87, "Ag 4d": 0.03}}, "ground_state": {"method": "r²SCAN", "program": "our DFT code", "energy_above_hull_meV_per_atom": 48, "magnetic_order": "none"}, "notes_on_the_results": {"notes": ["Within 1.5 eV of the Fermi level the density of states, per eV and atom and averaged over about 0.1 eV, is highest (0.82) at −0.10 eV. Within 1.5 eV of the Fermi level it is lowest (0.29) at −1.35 eV.", "The rest of the states lies in shells that aren't named, such as most elements' outer s, or in no orbital, as between the atoms. At the Fermi level it is so large that the named shells are a poor description. Most metals' empty p shells aren't projected on, so their neighbours' counts and shares take in part of that weight."]}, "run_times": {"this_property": ["Our DFT code, r²SCAN single point with density of states, 2 runs (6 atoms, 300 k-points, 1,944-point k-mesh for the density of states): 32 s each on 4 vCPUs (AMD EPYC).", "Of these, the runs added for the analysis of the shells (methods run: r²SCAN) used 2.1 vCPU-minutes.", "Of these, the runs added for the analysis of the Fermi level (methods run: r²SCAN) used 2.1 vCPU-minutes.", "A calculation may also rest on runs that weren't added for it."]}}